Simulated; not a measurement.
{"conductor": "RuAl (CsCl type)", "boundary": "Σ3 (111)[1-10] symmetric tilt boundary", "disorientation_deg": 60.0, "guest": "Sn in place of Al", "series": ["The resistance that guests add to the Σ3 (111)[1-10] symmetric tilt boundary of RuAl (CsCl type)", "The resistance that Sn adds to conductors' grain boundaries"], "method": "Landauer transmission at zero bias between two semi-infinite perfect crystals, from plane-wave PAW DFT in our DFT code, in r²SCAN, PBEsol and LAK (the meta-GGA of Lebeda, Aschebrock and Kümmel), all on one structure. The junction's potential comes from a slab of 55 atoms, with about 15 Å or more of each crystal, k-points that span 38 Å or more, a Gaussian smearing of 0.1 eV and no search for lower electronic states. Each crystal's potential comes from a bulk run of its own. The plane waves fade out smoothly around 450 eV in r²SCAN, 360 eV in PBEsol and 570 eV in LAK. The conductance per area, G, is averaged over the electrons' energies at 300 K, with the atoms at rest, and is summed over 1,454 inequivalent k-points in r²SCAN, which the program refined. With G₁ and G₂ the perfect crystals' ballistic conductances, the specific resistance is 1/G − (1/G₁ + 1/G₂)/2, a formula that takes the arriving electrons' directions to be randomised. 1 fΩ m² is 10⁻¹⁵ Ω m². Those sizes and methods are of the cell with 6.49 guests per nm². The clean boundary has the same cutoffs, in its own repeat.", "structure_found_by": "The clean boundary is flat, ordered and at 0 K. 1,140 trials on interatomic potentials, ranked by the learned potential PET-MAD, proposed its forms, at the crystal's own composition. r²SCAN relaxed the best in a periodic bicrystal, whose boundaries are about 12 Å apart, and this is the lowest that ended soundly, or the simplest that ties with it. It was then set between two perfect crystals at r²SCAN's lattice, which were held at the offset of that bicrystal's grains, and r²SCAN relaxed the 19 Å between them again, in a slab with about 7 Å or more of each. At 1.62 guests per nm², a learned potential proposed the guest's sites, r²SCAN relaxed 2 of them, and the lowest sound one was taken. Each denser cell starts from that site in a smaller repeat, with no new search, so it needn't be the lowest form at its coverage, and whether it would form wasn't calculated. Every cell was relaxed as a bicrystal with guests at one of its two boundaries, whose grains could part and slide, and then between perfect crystals as the clean one was. The guests are an ordered array, and not a random one. The dilute guest had no moment over 0.1 μB, so no cell has spin.", "tests": "On 15 ordered grain boundaries in 11 conductors, 25 Å of each crystal in the slab changed the resistance by at most 0.5%. Relaxing a region about 10 Å thicker around each of those boundaries changed its resistance by at most 2%. As a second code, SIESTA with TBtrans repeated 200 of our smaller ordered boundaries in PBEsol, on the same structures and by the same formula. Of those, 95 had a guest, and 183 were drawn at random. It gave no result on 2 more. Our DFT code's whole resistance differed from SIESTA's by a median 1.3%, and by at most 20%. In seven null tests, in which the guest was the host's own atom in a shaken supercell, the resistance came within 1.5% of the clean boundary's, and our margin for a real change is twice that. Without the refined run, what the guests add in the main method moved by a median 0.2% of the clean boundary's resistance, and by at most 3%, in 51 cells of 19 cases. A null test at copper's coherent twin was then 3.6% off, so without that run the margin is 7% at a boundary that reflects under a tenth.", "lab_check": "We found no usable measurement of what a known amount of an impurity adds to a boundary's resistance. On elemental metals' clean boundaries this method missed its lab check, as in earlier studies, since real polycrystals resisted up to several times as much.", "the_dilute_site": {"about": "In r²SCAN, PBEsol and RPBE, on r²SCAN's structures, scaled to each method's lattice, at a fixed length and at 0 K. A negative energy favours the boundary over the guest's lowest such site in the bulk. In 20 tests, twice the area moved such an energy by about 0.04 eV on average (3 to 6% of the mean size), and by 0.2 eV at most. The lab check above isn't of these energies.", "sort": "in place of Al", "distance_from_the_boundary's_plane_A": 0.0, "segregation_energy_eV": {"r²SCAN": -0.29, "PBEsol": -0.28, "RPBE": -0.29}}, "by_coverage": [{"guests_per_nm2": 1.62, "guests'_spacing_along_their_rows_and_between_those_A": [8.4, 7.3], "doubts": ["Some of these results are doubtful; see the notes after them."], "results": {"r²SCAN": {"specific_resistance_fOhm_m2": 1.31, "conductance_per_fOhm_m2": 0.4915, "perfect_crystal's_ballistic_conductance_per_fOhm_m2": 1.39, "percent_of_channels_reflected": 64.6, "program's_estimate_of_the_k_sum's_error_in_the_conductance_percent": 0.6}, "PBEsol": {"specific_resistance_fOhm_m2": 1.31, "conductance_per_fOhm_m2": 0.4922, "perfect_crystal's_ballistic_conductance_per_fOhm_m2": 1.38, "percent_of_channels_reflected": 64.4, "program's_estimate_of_the_k_sum's_error_in_the_conductance_percent": 0.8}, "LAK": {"specific_resistance_fOhm_m2": 1.32, "conductance_per_fOhm_m2": 0.489, "perfect_crystal's_ballistic_conductance_per_fOhm_m2": 1.39, "percent_of_channels_reflected": 64.7, "program's_estimate_of_the_k_sum's_error_in_the_conductance_percent": 0.7}}, "clean_boundary's_specific_resistance_fOhm_m2": {"r²SCAN": 1.5, "PBEsol": 1.5, "LAK": 1.53}, "added_resistance_fOhm_m2": {"r²SCAN": -0.19, "PBEsol": -0.19, "LAK": -0.2}, "added_as_percent_of_the_clean": {"r²SCAN": -13, "PBEsol": -13, "LAK": -13}, "agreement": "All 3 methods with a value have it lower the resistance, by 13%.", "in_r²SCAN": {"guest's_neighbours_within_1.25_times_its_shortest_bonds_A": {"Ru": [2.71, 2.71, 2.74, 2.74, 2.74, 2.74, 2.75, 2.75], "Al": [3.16, 3.16, 3.16, 3.16, 3.16, 3.16]}, "widening_over_the_clean_boundary_A": 0.07, "grains'_slide_from_the_start_A": 0.0, "largest_change_in_a_distance_under_3.5_A_from_the_start_A": 0.02, "guest's_Bader_charge_e": 0.59}, "notes_on_the_results": {"doubts": ["In r²SCAN and PBEsol and LAK this cell or the clean one lacks the second, refined self-consistent run, so their difference is less sure."]}}, {"guests_per_nm2": 3.24, "guests'_spacing_along_their_rows_and_between_those_A": [4.2, 7.3], "doubts": ["Some of these results are doubtful; see the notes after them."], "results": {"r²SCAN": {"specific_resistance_fOhm_m2": 1.11, "conductance_per_fOhm_m2": 0.547, "perfect_crystal's_ballistic_conductance_per_fOhm_m2": 1.39, "percent_of_channels_reflected": 60.5, "program's_estimate_of_the_k_sum's_error_in_the_conductance_percent": 0.7}, "PBEsol": {"specific_resistance_fOhm_m2": 1.08, "conductance_per_fOhm_m2": 0.5539, "perfect_crystal's_ballistic_conductance_per_fOhm_m2": 1.39, "percent_of_channels_reflected": 60.0, "program's_estimate_of_the_k_sum's_error_in_the_conductance_percent": 0.7}, "LAK": {"specific_resistance_fOhm_m2": 1.13, "conductance_per_fOhm_m2": 0.5401, "perfect_crystal's_ballistic_conductance_per_fOhm_m2": 1.39, "percent_of_channels_reflected": 61.0, "program's_estimate_of_the_k_sum's_error_in_the_conductance_percent": 0.7}}, "clean_boundary's_specific_resistance_fOhm_m2": {"r²SCAN": 1.5, "PBEsol": 1.5, "LAK": 1.53}, "added_resistance_fOhm_m2": {"r²SCAN": -0.4, "PBEsol": -0.41, "LAK": -0.4}, "added_as_percent_of_the_clean": {"r²SCAN": -26, "PBEsol": -28, "LAK": -26}, "agreement": "All 3 methods with a value have it lower the resistance, by 26% to 28%.", "in_r²SCAN": {"guest's_neighbours_within_1.25_times_its_shortest_bonds_A": {"Ru": [2.74, 2.74, 2.74, 2.74, 2.75, 2.75, 2.76, 2.76], "Al": [3.19, 3.19, 3.19, 3.19, 3.19, 3.19]}, "widening_over_the_clean_boundary_A": 0.15, "grains'_slide_from_the_start_A": 0.0, "largest_change_in_a_distance_under_3.5_A_from_the_start_A": 0.1, "guest's_Bader_charge_e": 0.58}, "notes_on_the_results": {"doubts": ["In r²SCAN and PBEsol and LAK this cell or the clean one lacks the second, refined self-consistent run, so their difference is less sure."]}}, {"guests_per_nm2": 6.49, "guests'_spacing_along_their_rows_and_between_those_A": [4.2, 3.7], "doubts": ["Some of these results are doubtful; see the notes after them."], "results": {"r²SCAN": {"specific_resistance_fOhm_m2": 0.99, "conductance_per_fOhm_m2": 0.5845, "perfect_crystal's_ballistic_conductance_per_fOhm_m2": 1.39, "percent_of_channels_reflected": 57.8, "program's_estimate_of_the_k_sum's_error_in_the_conductance_percent": 0.6}, "PBEsol": {"specific_resistance_fOhm_m2": 0.937, "conductance_per_fOhm_m2": 0.6031, "perfect_crystal's_ballistic_conductance_per_fOhm_m2": 1.39, "percent_of_channels_reflected": 56.5, "program's_estimate_of_the_k_sum's_error_in_the_conductance_percent": 0.6}, "LAK": {"specific_resistance_fOhm_m2": 1.03, "conductance_per_fOhm_m2": 0.5701, "perfect_crystal's_ballistic_conductance_per_fOhm_m2": 1.39, "percent_of_channels_reflected": 58.9, "program's_estimate_of_the_k_sum's_error_in_the_conductance_percent": 0.6}}, "clean_boundary's_specific_resistance_fOhm_m2": {"r²SCAN": 1.5, "PBEsol": 1.5, "LAK": 1.53}, "added_resistance_fOhm_m2": {"r²SCAN": -0.51, "PBEsol": -0.56, "LAK": -0.5}, "added_as_percent_of_the_clean": {"r²SCAN": -34, "PBEsol": -37, "LAK": -32}, "agreement": "All 3 methods with a value have it lower the resistance, by 32% to 37%.", "in_r²SCAN": {"guest's_neighbours_within_1.25_times_its_shortest_bonds_A": {"Ru": [2.74, 2.74, 2.74, 2.74, 2.74, 2.74, 2.86, 2.86], "Al": [3.26, 3.26, 3.26, 3.26, 3.26, 3.26]}, "widening_over_the_clean_boundary_A": 0.32, "grains'_slide_from_the_start_A": 0.01, "largest_change_in_a_distance_under_3.5_A_from_the_start_A": 0.15, "guest's_Bader_charge_e": 0.58}, "notes_on_the_results": {"doubts": ["In r²SCAN and PBEsol and LAK this cell or the clean one lacks the second, refined self-consistent run, so their difference is less sure."]}}], "the_boundary": {"about": "In r²SCAN, for the clean boundary in the periodic bicrystal. A bond joins unlike atoms within 3.23 Å. An atom is disturbed if its neighbours lie, as a root mean square, over a tenth of the shortest bond from their places in either grain.", "lattice_constants_A": [2.983, 2.983, 2.983], "energy_J_m2": 1.557, "excess_volume_A3_per_A2": 0.43, "repeat's_area_A2": 15.4, "the_boundary's_plane_is": "a mirror", "disturbed_atoms_per_nm2": 32.4, "net_bonds_missing_per_nm2": 13.0, "shortest_distances_A": {"bicrystal": {"Al–Al": 2.92, "Al–Ru": 2.49, "Ru–Ru": 2.32}, "bulk": {"Al–Al": 2.98, "Al–Ru": 2.58, "Ru–Ru": 2.98}}}, "structure_at_6.49_guests_per_nm2": {"guest's_place_among_the_atoms_between_counted_from_0": 10, "repeat_in_the_plane_A": [[4.2186, 0.0, 0.0], [2.1093, 3.6535, 0.0]], "lower_crystal": {"fills_the_heights_below_A": 3.223, "vectors_A": [[-2.1093, 3.6535, 0.0], [-4.2186, 0.0, 0.0], [-2.1093, 1.2178, 1.7223]], "atoms_A": [["Ru", 2.108, 0.003, 6.237], ["Al", 2.108, 0.003, 8.82]]}, "atoms_between_A": [["Al", 2.108, 0.003, 3.644], ["Ru", 2.108, 2.439, 4.517], ["Al", 4.217, 1.221, 5.379], ["Ru", 2.108, 0.003, 6.226], ["Al", 2.108, 2.439, 7.132], ["Ru", 4.217, 1.221, 7.952], ["Al", 2.108, 0.003, 8.764], ["Ru", 2.108, 2.439, 9.784], ["Al", 4.217, 1.221, 10.47], ["Ru", 2.108, 0.004, 11.383], ["Sn", 2.108, 2.439, 12.642], ["Ru", 2.108, 0.004, 13.899], ["Al", 4.217, 1.222, 14.814], ["Ru", 2.108, 2.439, 15.5], ["Al", 2.108, 0.004, 16.518], ["Ru", 4.217, 1.222, 17.332], ["Al", 2.108, 2.44, 18.151], ["Ru", 2.108, 0.004, 19.057], ["Al", 4.217, 1.222, 19.903], ["Ru", 2.108, 2.44, 20.765], ["Al", 2.108, 0.004, 21.639]], "upper_crystal": {"fills_the_heights_above_A": 22.06, "vectors_A": [[2.1093, -3.6535, 0.0], [4.2186, 0.0, 0.0], [2.1093, -1.2178, 1.7223]], "atoms_A": [["Ru", 2.108, 0.004, 19.046], ["Al", 2.108, 0.004, 21.629]]}}, "run_times": ["r²SCAN relaxation between two leads, in our DFT code, 2 runs (37 atoms): 12 to 76 s each on 16 vCPUs (AMD EPYC, Intel Xeon 6975P-C).", "r²SCAN relaxation of a bicrystal and its third vector, in our DFT code, 2 runs (112 atoms): 30 to 53 s each on 32 vCPUs (AMD EPYC, Intel Xeon).", "r²SCAN relaxation between two leads, in our DFT code, 2 runs (74 to 144 atoms): 66 to 124 s each on 32 vCPUs (AMD EPYC, Intel Xeon).", "r²SCAN transmission in our DFT code, 2 runs (110 to 216 atoms): 746 to 3,346 s each on 32 vCPUs (AMD EPYC).", "PBEsol transmission in our DFT code, 2 runs (110 to 216 atoms): 991 to 3,077 s each on 32 vCPUs (AMD EPYC 9755).", "LAK transmission in our DFT code, 2 runs (110 to 216 atoms): 1,350 to 3,526 s each on 32 vCPUs (AMD EPYC, Intel Xeon).", "r²SCAN transmission in our DFT code, 2 runs (55 atoms): 186 to 1,673 s each on 16 vCPUs (Intel Xeon).", "PBEsol transmission in our DFT code, 2 runs (55 atoms): 139 to 1,967 s each on 16 vCPUs (Intel Xeon, Intel Xeon 6975P-C).", "LAK transmission in our DFT code, 2 runs (55 atoms): 338 to 1,173 s each on 16 vCPUs (Intel Xeon, Intel Xeon 6975P-C).", "r²SCAN relaxation of a bicrystal and its third vector, in our DFT code, 4 runs (28 to 56 atoms): 13 to 214 s each on 16 vCPUs (AMD EPYC, Intel Xeon)."]}